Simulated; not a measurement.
{"formula": "LaRuSb2", "space_group": "P4/nmm", "property": "Mössbauer parameters", "of": {"nucleus": "121Sb"}, "method": {"name": "r²SCAN+rVV10", "program": "dft", "known_error": "In our tests its isomer shifts missed 16 measured ones by 0.5 mm/s on average, and its quadrupole couplings missed 83 measured ones of various elements, three of them Sb's, by 10% in the median."}, "notes": ["The parameters are for atoms at rest. Velocities are for the γ ray of 37.13 keV. The coupling is eQVzz, for the ground level's tabulated quadrupole moment Q of −543 mb (Stone, IAEA, INDC(NDS)-0833, 2021). A site's number counts its element's sites in the structure's order.", "The isomer shift is against InSb, from the density at the nucleus by a straight line that is fitted to the measured shifts of 16 sites. In our tests that line put InSb itself at +0.47 mm/s, and not at zero. How well it ranks similar crystals hasn't been tested.", "Spin–orbit coupling is left out, which can move the gradients at and beside Sb. In our tests it moved some heavy elements' by next to nothing, and Bi's in Bi₂Se₃ by over half."], "values": {"sites": {"Sb1": {"isomer_shift_mm_per_s": -1.06, "quadrupole_coupling_mm_per_s": 16.9, "Vzz_1e21_V_per_m2": -38.5, "asymmetry": 0, "Vzz_axis": "along c"}, "Sb2": {"isomer_shift_mm_per_s": 1.59, "quadrupole_coupling_mm_per_s": 0.72, "Vzz_1e21_V_per_m2": -1.63, "asymmetry": 0, "Vzz_axis": "along c"}}, "mean_isomer_shift_mm_per_s": 0.26}, "structure": {"origin_choice": 2, "cell": {"a": 4.428, "c": 10.21}, "sites": [["La", "2c", 0.25, 0.25, 0.2482], ["Ru", "2a", 0.75, 0.25, 0], ["Sb", "2b", 0.75, 0.25, 0.5], ["Sb", "2c", 0.25, 0.25, 0.8644]], "relaxed_in": "r²SCAN+rVV10", "starting_structure": "a calculated one from the Alexandria database"}, "ground_state": {"method": "r²SCAN+rVV10", "program": "dft", "energy_above_hull_meV_per_atom": 63, "magnetic_order": "none"}, "notes_on_the_results": {"notes": ["By Löwdin's projections, Sb1's valence shell holds 1.67 s and 3.40 p electrons, of which the p orbital along the axis of Vzz holds 1.39 electrons, and the two across it 1.01 each on average; Sb2's valence shell holds 1.49 s and 3.42 p electrons, of which the p orbital along the axis of Vzz holds 1.17 electrons, and the two across it 1.12 each on average. These counts move charge from anions to cations, so they compare only between sites with like neighbours, and to about 0.03 electron. In our tests such counts followed large changes of a gradient, but not always those of about 10%. In a few test crystals an s electron was worth about −19 mm/s of shift, and a p electron +1."]}, "run_times": {"this_property": ["r²SCAN+rVV10 single point with electric field gradients, 2 runs (8 atoms): 10 s (968 k-points) and 18 s (1,960 k-points) on 16 vCPUs (AMD EPYC).", "r²SCAN+rVV10 single point (8 atoms, 432 k-points): 28 s on 4 vCPUs (AMD EPYC).", "Together these used 9.3 vCPU-minutes."]}}